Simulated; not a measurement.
{"material": "amorphous Ge₃₀Te₅₀S₂₀", "nominal_atomic_percent": {"Ge": 30.0, "S": 20.0, "Te": 50.0}, "how_its_cells_were_made": "A learned potential (a NEP) cooled 6 melts of about 100 atoms (starting temperature 1200 K) at 0.7 K/ps, under 0.3 GPa, and another, PET-MAD, annealed them. VASP, in r²SCAN+rVV10 without spin, then relaxed each glass's atoms and volume at 0 K. The melts were cooled under a load, which was chosen to bring six trial glasses near their measured densities. So fast a quench leaves more disorder than a real glass has, and the composition may really crystallise or unmix.", "cell": "Number 6 of 6. One cell's values scatter about the glass's.", "atoms_in_the_cell": {"Ge": 30, "S": 20, "Te": 50}, "structure": {"method": "A learned potential's quench, last relaxed in r²SCAN+rVV10 by our DFT code.", "cubic_cell_side_angstrom": 14.742, "positions_angstrom": {"Ge": [[6.22, 10.05, 6.33], [9.43, 4.37, 5.61], [6.64, 4.83, 0.4], [13.19, 13.05, 11.1], [12.97, 9.42, 5.3], [0.07, 0.25, 10.56], [7.27, 11.67, 11.68], [6.33, 11.08, 0.44], [14.63, 5.81, 11.15], [7.04, 4.97, 7.87], [7.57, 2.53, 7.79], [0.57, 11.89, 7.98], [12.89, 5.57, 6.17], [2.3, 12.22, 2.34], [3.02, 1.12, 14.58], [1.65, 10.01, 4.94], [12.62, 4.94, 0.08], [8.96, 2.17, 0.42], [3.03, 12.53, 13.35], [8.96, 10.72, 8.96], [14.69, 3.58, 12.42], [9.61, 14.04, 13.07], [6.43, 9.35, 3.29], [3.38, 2.96, 6.26], [1.76, 0.01, 6.32], [14.38, 7.08, 2.86], [2.48, 14.1, 10.51], [11.08, 3.04, 2.96], [14.51, 12.64, 14.52], [10.91, 11.72, 7.77]], "S": [[3.17, 11.51, 4.28], [5.34, 8.44, 5.02], [10.93, 1.6, 1.3], [1.1, 14.19, 13.63], [10.87, 6.05, 5.35], [13.51, 2.05, 11.16], [7.42, 13.51, 12.94], [11.7, 5.04, 2.12], [1.29, 2.28, 6.2], [9.01, 3.26, 3.74], [14.43, 11.1, 4.94], [4.09, 14.22, 12.04], [8.83, 4.4, 0.47], [5.16, 9.37, 1.5], [12.62, 8.35, 3.38], [9.48, 1.56, 13.08], [14.15, 3.33, 14.61], [7.55, 5.58, 5.79], [13.1, 11.8, 12.97], [9.81, 2.95, 7.25]], "Te": [[13.03, 10.99, 9.28], [7.09, 12.54, 9.2], [4.42, 10.81, 8.1], [2.33, 2.65, 12.23], [14.29, 14.53, 7.98], [4.28, 5.07, 12.42], [12.36, 7.03, 11.54], [2.37, 6.48, 13.9], [12.76, 1.95, 4.61], [4.75, 1.57, 4.5], [2.19, 2.22, 2.27], [0.59, 4.93, 8.82], [5.51, 2.66, 14.12], [3.46, 5.54, 5.86], [8.56, 7.88, 2.86], [4.66, 5.93, 8.32], [7.8, 1.49, 10.12], [13.16, 13.71, 1.73], [13.8, 7.28, 0.26], [5.61, 5.34, 2.73], [8.9, 8.71, 0.28], [10.16, 13.03, 0.76], [4.35, 13.21, 1.06], [6.79, 0.63, 6.17], [4.17, 2.68, 8.74], [7.47, 4.02, 11.39], [10.34, 14.23, 7.36], [11.03, 10.44, 0.59], [11.12, 4.88, 12.63], [1.59, 7.73, 11.49], [5.33, 10.35, 12.73], [0.82, 14.27, 3.08], [12.87, 3.91, 8.17], [1.8, 11.6, 10.46], [7.04, 11.66, 4.4], [9.45, 10.23, 11.49], [8.7, 5.8, 9.68], [2.34, 9.11, 7.3], [13.76, 7.84, 7.21], [10.75, 10.7, 5.36], [14.62, 4.86, 4.3], [6.86, 1.05, 1.32], [3.85, 14.67, 8.32], [8.11, 8.73, 7.56], [3.04, 4.93, 1.87], [11.45, 14.24, 4.78], [10.81, 14.14, 10.71], [2.02, 8.13, 3.2], [6.55, 6.65, 13.32], [1.01, 10.55, 0.79]]}}, "density": {"method": "The volume that VASP's r²SCAN+rVV10 gave after the learned potential's quench.", "known_error": "It was about 4% under the measured density in 32 chalcogenide glasses and films.", "g_per_cm3": 4.77}, "thermal_conductivity": {"method": "Calculated by the harmonic theory of Allen and Feldman, in r²SCAN+rVV10 without spin, by our plane-wave PAW DFT code. That relaxed the cell's atoms again at its volume, to 0.003 eV/Å, and found its force constants by perturbation theory, at 300 eV and Γ. They were interpolated to 4×4×4 wavevectors, with the long-ranged forces of the Born charges. A mode's diffusivity sums its couplings to the others by the heat flux, and we gave that sum's delta function a Gaussian's standard deviation of 0.39 meV, which is four spacings of the lower half of the modes. The modes have Bose–Einstein statistics, and the structure is frozen at every temperature. Anharmonicity, the long free paths of sound waves, any electrons' heat and a film's interfaces are left out.", "known_error": "It usually reads low, and it failed its check on changes. For about 35 chalcogenide glasses and films at room temperature, it gave a median of about 0.75 of the measured value, and 0.6 to 1.15 for eight in ten. Most bulk selenides read about 0.7, as did Ge₂Sb₂Te₅, the best-measured film, while one laboratory's films and two Te-rich glasses mostly read high. It followed the changes among bulk Ge–Ga–Se glasses, but among like tellurides it did worse than assuming none. Other temperatures are unchecked, and many such glasses soften or crystallise below 600 K.", "at_300_k_w_per_m_k": 0.124, "along_x_y_and_z_at_300_k_w_per_m_k": [0.134, 0.0998, 0.137], "by_temperature_w_per_m_k": {"100 K": 0.114, "150 K": 0.119, "200 K": 0.122, "250 K": 0.123, "300 K": 0.124, "400 K": 0.124, "500 K": 0.125, "600 K": 0.125}}, "dielectric_response": {"method": "Perturbation theory in r²SCAN+rVV10 by our DFT code, on one shifted k-point, with the ions' part from the harmonic modes at Γ. One soft mode can dominate that part in a cell.", "known_error": "These weren't checked against measurements, and defect levels in a quenched cell's gap can inflate them. In 99 chalcogenide cells the electronic constant was a median 6% above that of a method in VASP, and the static one 9%. In this cell, the program warned that the k-points may be too few for this response.", "electronic_dielectric_constant": 11.0, "static_dielectric_constant": 17.4, "mean_born_charges_e": {"Ge": 2.39, "S": -2.05, "Te": -0.62}}, "run_times": ["r²SCAN+rVV10 relaxation, perturbation theory with a field and Allen–Feldman sums in our DFT code (100 atoms): 864 s on 16 vCPUs (AMD EPYC)."]}